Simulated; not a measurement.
{"formula": "Sn3Bi2Sb6", "space_group": "R-3m", "property": "a calculation that gave no result", "of": {"calculation": "a search for hops corrected by DFT", "settings": {"ion": "Sb", "by": "interstitial", "directions": 3}}, "method": {"name": "a search for hops corrected by DFT, for the crystal as relaxed in r²SCAN+rVV10", "program": "UPET 0.3.1, and the DFT code"}, "structure": {"cell": {"a": 4.402, "c": 60.374}, "sites": [["Sn", "3a", 0, 0, 0], ["Sn", "6c", 0, 0, 0.2779], ["Bi", "6c", 0, 0, 0.1807], ["Sb", "6c", 0, 0, 0.0896], ["Sb", "6c", 0, 0, 0.3632], ["Sb", "6c", 0, 0, 0.4479]], "relaxed_in": "r²SCAN+rVV10", "starting_structure": "a calculated one, made by putting other elements into a structure from the Materials Project or the Crystallography Open Database and relaxing it with the learned potential PET-OMat"}, "ground_state": {"method": "r²SCAN+rVV10", "program": "dft", "energy_above_hull_meV_per_atom": 22, "magnetic_order": "none"}, "notes_on_the_results": {"notes": ["No barrier is given for interstitial Sb in all three directions, since one candidate hop's saddle wasn't reached or wasn't sought, and the learned potential's rough energy halfway along it, 0.40 eV in this supercell, leaves open that this hop gives a lower path, once 0.23 eV is allowed for that energy's error. The search ran in the learned potential PET-MAD, in a supercell of 66 atoms that repeats every 8.8 Å, with the crystal's lattice held. The interstitial is neutral, since the crystal is a metal. As the potential relaxes it in this supercell, without DFT, the interstitial can rest in several forms. Form A is a pair of Sb atoms 2.73 Å apart that share one Sb2 site. Form B, which is 0.18 eV higher, is a pair of Sb atoms 2.73 Å apart that share one Sb1 site. Form C, which is 0.35 eV higher, is at (0.12, 0.06, 0.12), with 4 Sb at 2.80 to 3.22 Å and 3 Bi at 3.09 to 3.42 Å. Form D, which is 0.36 eV higher, is at (0.22, 0.11, 0.04), with 4 Sn at 2.79 to 3.26 Å and 3 Sb at 2.89 to 3.09 Å. Form E, which is 0.37 eV higher, is a pair of Sb atoms 2.67 Å apart that share one Sb2 site. Form G, which is 0.40 eV higher, is a pair of Sb atoms 2.77 Å apart that share one Sb3 site. Form H, which is 0.72 eV higher, is at (0.24, 0.47, 0.16), with 6 Bi at 2.90 to 3.36 Å and 1 Sb at 3.05 Å. Form F is 0.37 eV higher. In r²SCAN+rVV10, form A is the lowest, and form B is 0.18 eV higher, form G is 0.25 eV higher, form E is 0.35 eV higher and form H is 0.65 eV higher. Energies are counted from the interstitial's lowest form, and the potential's values, in the same supercell, are in brackets. Those values, all of the potential's other figures below and the lengths of the hops come from structures that the potential relaxed and DFT didn't. The interstitial's hops calculated in r²SCAN+rVV10 are one from form B to form G, in which 3 atoms move together, by 1.20, 1.03 and 0.95 Å, with its saddle at 0.30 eV (0.43); one from form H to form H, of 1.07 Å, at 0.66 eV (0.75); one from form E to form E, in which 3 atoms move, but not in step, by 2.32, 1.34 and 1.34 Å, at 0.67 eV (0.45); one from form A to form E, in which the interstitial only turns in place, 2 atoms moving by 1.50 and 1.37 Å, at 0.68 eV (0.46); one from form G to form H, in which 2 atoms move together, by 2.23 and 1.82 Å, at 0.77 eV (0.77). The potential's own energies, on structures that it relaxed and DFT didn't, give 0.77 eV in this supercell. Taken as they stand, DFT's give a path in all three directions at 0.77 eV. That figure is at best an upper limit, and doesn't count as a value. The path also needs 2 other kinds of hop, with lower saddles, which only the potential calculated. In the supercell the potential has 0.31 eV for the saddle that limits its own easiest path, and on the same structures, with no atom moved, a second potential, PET-OMat, has 0.22 eV."]}, "run_times": {"this_calculation": ["The learned potential PET-MAD, relaxations and nudged elastic bands for an interstitial's hops, then single points of the smaller cell in PET-OMat (67 atoms, at least 19 paths, minima and saddles relaxed again with 265 atoms): 94 min on 16 vCPUs (AMD EPYC).", "The learned potential PET-MAD, finite-difference Hessian to precondition DFT's steps, 10 runs (67 atoms): 43 to 62 s each on 4 vCPUs (AMD EPYC), summing to 9.5 min.", "r²SCAN+rVV10 single point, 20 runs (67 atoms, 30 k-points): 93 s to 7.0 min each on 16 vCPUs, summing to 58 min.", "Together these used 41 vCPU-hours."]}}